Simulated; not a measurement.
{"material": "amorphous W₆₈Co₁₂Si₁₂Zr₈", "nominal_atomic_percent": {"Co": 12.0, "Si": 12.0, "W": 68.0, "Zr": 8.0}, "how_its_cells_were_made": "The learned potential PET-OMat-S 1.0 cooled 6 melts of about 100 atoms (starting temperature 3100 to 3600 K) at 34 to 40 K/ps, with its pressure corrected to DFT's, to 45% of their starting temperature, and then to 300 K in a few ps. VASP, in r²SCAN at one k-point, with collinear spin from a ferromagnetic start, then relaxed each glass's atoms and volume at 0 K. So fast a quench leaves more disorder than a real glass has, and the composition may really crystallise or unmix.", "cell": "Number 3 of 6. One cell's values scatter about the glass's.", "atoms_in_the_cell": {"Co": 12, "Si": 12, "W": 68, "Zr": 8}, "structure": {"method": "A learned potential's quench, relaxed in r²SCAN by VASP.", "cubic_cell_side_angstrom": 11.61, "positions_angstrom": {"Co": [[0.83, 10.46, 8.56], [5.02, 3.24, 8.8], [7.3, 10.54, 7.71], [9.35, 3.11, 3.13], [2.89, 7.46, 4.79], [2.05, 0.62, 3.82], [10.58, 9.93, 3.06], [10.28, 7.23, 9.18], [11.53, 9.71, 6.29], [6.44, 4.56, 10.44], [8.01, 7.86, 4.86], [9.87, 1.82, 0.94]], "Si": [[4.76, 8.75, 0.48], [4.61, 7.96, 8.11], [10.9, 6.97, 0.25], [6.05, 2.42, 10.99], [9.49, 4.18, 6.78], [2.57, 4.17, 2.67], [3.32, 4.04, 7.28], [0.51, 8.16, 8.21], [8.35, 5.46, 11.38], [10.3, 8.17, 4.31], [11.11, 0.31, 7.26], [7.64, 3.63, 4.47]], "W": [[1.72, 11.42, 11.08], [1.12, 6.57, 10.15], [5.73, 9.66, 9.74], [0.28, 0.12, 1.68], [9.79, 7.52, 6.73], [6.74, 5.85, 3.66], [8.06, 10.85, 10.21], [6.69, 0.92, 6.47], [1.19, 9.58, 4.02], [6.47, 10.11, 5.15], [7.41, 3.19, 8.2], [3.36, 2.27, 10.47], [10.33, 4.39, 1.15], [0.63, 7.3, 5.69], [8.42, 5.52, 8.83], [9.11, 10.55, 5.69], [3.78, 9.83, 4.58], [3.76, 5.23, 9.88], [8.12, 10.03, 3.09], [8.55, 7.98, 10.67], [4.57, 0.71, 4.69], [4.45, 4.14, 0.7], [2.92, 10.96, 1.92], [10.46, 2.76, 8.58], [3.83, 1.57, 7.45], [2.47, 1.96, 1.35], [1.69, 5.04, 5.03], [2.57, 6.45, 7.61], [3.03, 2.82, 4.88], [9.38, 1.83, 5.68], [1.27, 1.31, 8.81], [3.19, 8.44, 2.39], [10.64, 0.28, 10.21], [1.52, 3.94, 9.11], [11.49, 5.49, 7.63], [2.51, 9.06, 6.85], [5.69, 3.25, 6.07], [4.09, 6.08, 3.02], [5.5, 10.73, 2.49], [1.59, 4.43, 0.28], [7.1, 9.41, 0.64], [0.78, 9.04, 1.19], [5.61, 5.54, 7.96], [8.74, 2.82, 10.53], [7.07, 1.13, 3.78], [3.29, 6.6, 0.47], [9.49, 0.68, 3.0], [6.31, 6.32, 1.12], [3.29, 11.15, 9.02], [11.41, 0.22, 4.67], [4.68, 11.42, 11.38], [9.7, 10.42, 0.82], [10.74, 4.89, 10.27], [2.04, 11.58, 6.28], [8.75, 0.78, 8.15], [7.48, 5.63, 6.19], [6.02, 8.27, 3.02], [4.83, 10.44, 7.09], [5.04, 1.59, 1.63], [4.38, 5.38, 5.46], [7.5, 0.56, 0.96], [0.27, 2.39, 11.22], [5.99, 0.74, 9.12], [5.38, 7.7, 5.65], [5.88, 7.05, 10.28], [11.22, 9.25, 10.49], [9.85, 9.8, 8.28], [5.13, 3.49, 3.37]], "Zr": [[8.94, 7.29, 2.04], [7.44, 3.57, 1.55], [7.36, 8.17, 7.83], [2.8, 8.71, 10.08], [10.02, 5.33, 4.48], [0.81, 6.49, 2.69], [0.58, 2.77, 6.36], [0.24, 2.83, 3.05]]}}, "density": {"method": "The volume that VASP's r²SCAN gave after the learned potential's quench.", "known_error": "Against 31 measured amorphous metals it was 3% high on average, and its root-mean-square error in a change was 9%.", "g_per_cm3": 15.1}}